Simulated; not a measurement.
{"formula": "Mg4B6O12Se", "space_group": "I-43m", "property": "piezoelectric response", "method": {"name": "r²SCAN, from the Berry phases and stresses of strained cells, the Born charges and the vibrations at Γ, at 0 K", "program": "dft", "known_error": "In our tests of r²SCAN on three crystals like wurtzite, d₃₃ was 2 to 20% from the measured one, and a soft crystal's coefficients, or those whose electrons' and atoms' parts largely cancel, can be much further off."}, "notes": ["The coefficients are the independent ones of one domain, in Voigt's notation, with x along a and y in the plane of a and b. e is for a held strain, and d for a free crystal. Both change sign in the inverted crystal.", "The remaining notes are on the crystal's structure and ground state.", "The gap in r²SCAN is typically 20 to 30% too narrow, by our tests."], "values": {"largest_longitudinal_e_C_per_m2": 0.55, "largest_longitudinal_d_pC_per_N": 3.2, "largest_shear_d_pC_per_N": 5.5, "size_of_hydrostatic_d_pC_per_N": 0.0, "largest_longitudinal_g_mV_m_per_N": 42.5, "largest_thickness_coupling_k2_percent": 1.4, "largest_shear_thickness_coupling_k2_percent": 3.5, "largest_clamped_film_e31f_C_per_m2": 0.52, "largest_harvesting_figure_GPa": 3.6, "e_C_per_m2": {"e14": 0.47}, "d_pC_per_N": {"d14": 5.5}, "elastic_constants_GPa": {"C11": 262, "C12": 131, "C44": 85.7}}, "structure": {"cell": {"a": 7.729}, "sites": [["Mg", "8c", 0.1868, 0.1868, 0.1868], ["B", "12d", 0.25, 0.5, 0], ["O", "24g", 0.1461, 0.1461, 0.4339], ["Se", "2a", 0, 0, 0]], "relaxed_in": "r²SCAN", "starting_structure": "a guess, made by putting other elements into another crystal's structure, and relaxing or resizing it with learned potentials"}, "ground_state": {"method": "r²SCAN", "program": "dft", "energy_above_hull_meV_per_atom": 0, "magnetic_order": "none"}, "notes_on_the_results": {"notes": ["The longitudinal e is largest in size along [111], at +0.55 C/m². Of that, −0.19 comes from the electrons with the atoms held, and +0.74 from the atoms' shifts, to which the vibration at 172 cm⁻¹ (66% O and 21% Se, by kinetic energy) gives +0.48.", "A plate's most nearly longitudinal thickness vibration has a coupling k² of up to 1.4%, with the plate's normal along [111]. Along it, the static permittivity with the cell held is 8.2, and the stiffness against stretching is 289 GPa. A shear thickness vibration's k² is up to 3.5%, with the normal along [110]. Its motion is along (x, y, z) = (0.00, 0.00, 1.00), with an e of 0.47 C/m² in size and a stiffness at zero field of 85.7 GPa. The static permittivity along that normal is 8.2.", "In a film that its substrate holds in the plane, the transverse coefficient e₃₁,f, which is the charge on its faces for a stretch in the plane, is up to 0.52 C/m² in size, with the film's normal along (x, y, z) = (0.50, 0.50, 0.71). With that normal, e₃₁,f is −0.52 C/m² for a stretch along (x, y, z) = (0.71, −0.71, 0.00), against −0.37 for one across that. Of the −0.52, +0.18 comes from the electrons with the atoms held, and −0.70 from the atoms' shifts, to which the vibration at 172 cm⁻¹ (66% O and 21% Se, by kinetic energy) gives −0.46. The harvesting figure e₃₁,f²/ε is up to 3.6 GPa, with the normal along (x, y, z) = (0.50, 0.50, 0.71), where the film's relative permittivity is 8.3.", "In size, the largest longitudinal d is 3.2 pC/N, along [111]. The largest voltage coefficient g of a plate with electrodes on its faces, which is d over the free crystal's permittivity, both along its normal, is 42.5 mV m/N, along [111]. The largest shear coefficient of any cut is 5.5 pC/N in size, with the field along [001], and the shear in the plane normal to the field. The crystal isn't polar, so an equal pressure on all sides gives no polarisation."]}, "run_times": {"this_property": ["r²SCAN DFPT Γ-point phonons, permittivity and Born charges with their ground state (23 atoms, 4×4×4 k-mesh, further k-points of its own for the field's response): 31 s on 16 vCPUs (AMD EPYC).", "r²SCAN single point with Berry-phase polarisation, 3 runs (23 atoms, 4×4×4 k-mesh): 10 to 17 s each on 4 vCPUs, summing to 42 s.", "Together these used 11 vCPU-minutes."]}}